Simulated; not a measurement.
{"formula": "BiCu3Se4", "space_group": "I-42m", "property": "phonon-limited electrical resistivity", "method": {"name": "Harmonic phonons and their coupling to the electrons by linear response in r²SCAN, without spin–orbit coupling, and then the Boltzmann equation, whose result our own script scales to the converged plasma energy", "program": "dft", "known_error": "In our tests it gave 0.35 to 1.6 times the measured resistivities of 37 compounds, and typically 0.85 times."}, "notes": ["The mesh of phonons stands for a supercell 11 Å wide. The electrons' smearing of 0.4 eV, with which the phonons were calculated, can hide a weak charge-density wave. For the sums over the Fermi surface, the phonons and their coupling were interpolated onto a much denser mesh.", "The resistivity that is given without an axis is the inverse of the conductivity's mean over directions, the mean free path is a mean too, and the plasma energy a root mean square.", "Spin–orbit coupling is left out, which may matter with Bi.", "In our tests on 20 superconductors, λ in r²SCAN was typically 1.5 times the value inferred from experiment."], "values": {"resistivity_300K_microohm_cm": 67, "resistivity_by_axis_300K_microohm_cm": {"a": 62, "c": 78}, "resistivity_rise_300K_percent_per_K": 0.35, "resistivity_77K_microohm_cm": 13, "resistivity_of_8nm_wire_along_best_of_three_axes_300K_microohm_cm": 89, "current_weighted_mean_free_path_300K_nm": 4.0, "drude_lifetime_300K_fs": 11, "electronic_thermal_conductivity_by_wiedemann_franz_300K_W_per_m_K": 11, "plasma_energy_eV": 2.6, "plasma_energy_by_axis_eV": {"a": 2.7, "c": 2.4}, "root_mean_square_fermi_speed_1e6_m_per_s": 0.34, "states_of_both_spins_at_fermi_level_per_eV_per_atom": 0.54, "electron_phonon_coupling_lambda": 0.4, "transport_electron_phonon_coupling": 0.4, "phonon_energy_below_which_half_of_the_transport_coupling_lies_meV": 7.8, "phonon_energy_below_which_half_of_the_resistivity_at_77K_lies_meV": 6.8}, "structure": {"cell": {"a": 5.735, "c": 11.369}, "sites": [["Bi", "2a", 0, 0, 0], ["Cu", "2b", 0, 0, 0.5], ["Cu", "4d", 0, 0.5, 0.25], ["Se", "8i", 0.2219, 0.2219, 0.3616]], "relaxed_in": "r²SCAN", "starting_structure": "a calculated one from the Alexandria database"}, "ground_state": {"method": "r²SCAN", "program": "dft", "energy_above_hull_meV_per_atom": 38, "magnetic_order": "none"}, "notes_on_the_results": {"notes": ["In μΩ cm, the resistivity is 1207 times the transport coupling, λ_tr, over the square of the plasma energy in eV, times 0.98 for how fully 300 K excites the phonons, and times 0.96 for the rest: the current favours the states that scatter least, and the bands change within kT of the Fermi level. The rise with temperature and the value at 77 K are by Ziman's formula, which at 77 K lay 10 to 80% above the full Boltzmann equation in our tests.", "The wire is a square one along a, the best of three directions at right angles, whose walls scatter every electron diffusely. Wires in other directions may differ: in our two tests on cubic metals, they gave up to 7% more in NiAl, and about twice as much in ReO₃.", "The mean free path isn't scaled to the converged plasma energy, and its convergence with the mesh for the Fermi surface wasn't checked. With an eighth of the points on the mesh for the Fermi surface, the resistivity comes out within 1%, and the wire's differs by under 1%. The density of states on the mesh for the Fermi surface is 4% above the converged one, so λ is probably about as much too high. The figure that is given for the states at the Fermi level is the converged one, and not the mesh's. The phonons' own mesh wasn't refined. The phonons were calculated directly at none of the wavevectors that would double the primitive cell, so an instability there could be missed.", "The remaining notes are on the crystal's structure and ground state.", "An estimate puts this formula's other structure higher. It rests on a stored DFT result in the DFT code's r²SCAN+rVV10, shifted by a fit to the scale of the DFT code's r²SCAN. Only the shift depends on a structure that a learned potential relaxed."]}, "run_times": {"this_property": ["r²SCAN single point, 2 runs (8 atoms): 12 s (75 k-points) and 38 s (432 k-points) on 4 vCPUs (Intel Xeon).", "r²SCAN relaxation (8 atoms, 200 k-points, 2 steps): 18 s on 4 vCPUs (AMD EPYC).", "r²SCAN DFPT electron–phonon coupling with its ground state, Boltzmann resistivity and Eliashberg equations (8 atoms, 243 k-points, 9-point q-mesh, 4,608-point fine k- and q-mesh): 77 min on 60 vCPUs (Intel Xeon).", "Together these used 77 vCPU-hours."]}}